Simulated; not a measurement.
{"material": "amorphous Ti₀.₈Ga₀.₂O₁.₉ on GaAs", "family": "amorphous insulators on silicon, germanium and other cubic channels", "design": {"channel": "GaAs", "host": "Ti", "guest": "Ga", "share": 0.2, "nitrogen": 0}, "what": "one periodic stack of amorphous Ti₀.₈Ga₀.₂O₁.₉ and GaAs(001), with two interfaces", "formula": "Ga58Ti40As40O107", "method": "A stack is periodic, with two abrupt interfaces on GaAs(001), and has no native oxide, interlayer, hydrogen or fixed charge. Both of the channel's faces end in Ga. The insulator has just enough extra anions to take the electrons of the faces' cut bonds. The insulator was melted and quenched between the faces by the learned potential PET-MAD, with every mass set to 25 u, under restraints that keep the channel whole, its back bonds free of anions, the anions apart and the film unpolarised. Then r²SCAN relaxed it for up to about eight steps at one k-point, with the channel's inner planes held, and lined up the two sides by the potentials at their atoms. The insulator's edges are medians over 6 cells of the glass alone, which PET-MAD quenched and r²SCAN relaxed. They are from PBE0 with 1/ε∞ of exact exchange, in one snapshot of PET-MAD's zero-point and 300 K vibrations. The channel's edges are HSE06's at r²SCAN's lattice, with the valence edge raised as spin–orbit coupling raises r²SCAN's. The code is our DFT code, but for the channel's lattice and spin–orbit shift and the glass's ε∞, which are VASP's.", "check_against_measurements": {"summary": "This method failed its check, against internal photoemission from one group on 12 channels and photoemission from seven groups on silicon. Between channels, a change in the insulator's conduction edge over the channel's valence edge was 0.68 eV off (root mean square), where 0.5 was allowed and predicting no change gives 0.70. A change of insulator was 0.69 eV off for electrons, against 0.64, and 0.87 for holes, against 0.92. Without silica, both were about twice as far off as predicting no change. Against internal photoemission, the conduction edges of insulators other than silica lay 0.5 eV too low on silicon, on average, and 0.5 eV too high on germanium. Barriers for holes were 0.7 eV too high on average, and Al₂O₃'s and HfO₂'s on silicon 0.9 to 2.3 eV too high. Nine of the alloy channels weren't compared, SiGe among them. The channel's gap, which the barrier for electrons subtracts, is unchecked, as are the density, the permittivity and the bonds.", "properties": {}}, "caveats": ["The potential feels no long-range field, and it sets where the ions near the interface end up, and so the interface's dipole. Melting eight pairs again in r²SCAN moved their mean barriers by up to 0.7 eV, and the standard errors leave that out.", "A stack has a gap if r²SCAN gives it over 0.3 eV at its one k-point. The others are averaged in, and the mean is unsound if they are the majority.", "By our own rule, a cell is partly crystallised if its cations' strongest Bragg peak is over half a perfect crystal's. Glassy ones have 0.15 to 0.4 of it, and some lie between.", "The hybrid's gaps of these glasses can miss those of real films by about 2 eV either way. Silica's is 9.9 eV against a measured 8.9 (Afanas'ev and Stesmans, 2000)."], "this_stack": {"electron_barrier_ev": 1.074, "hole_barrier_ev": 2.528, "r2scan_gap_at_one_k_point_ev": 1.657}, "mean_of_all_stacks": {"electron_barrier_ev": 0.696, "hole_barrier_ev": 2.906, "percent_with_a_gap": 90.0}, "partly_crystallised": false, "strongest_bragg_peak_of_the_cations": 0.176, "mean_atom_of_the_channel_faces": {"bonds_to_insulator_anions": 2.0, "bonds_to_insulator_cations": 0.125, "bonds_along_the_face": 0.0, "share_with_under_four_bonds": 0.062}, "largest_force_left_ev_angstrom": 0.052, "quench_ps": 14.7, "structure_from_learned_potential": {"lattice_angstrom": [[11.336, 0.0, 0.0], [0.0, 11.336, 0.0], [0.0, 0.0, 32.207]], "sites_fractional": [["Ga", 0.0007, 0.996, 0.4388], ["Ga", 0.2895, 0.2817, 0.4403], ["Ga", 0.0435, 0.5466, 0.4524], ["Ga", 0.2435, 0.7551, 0.4313], ["Ga", 0.5249, 0.0157, 0.4382], ["Ga", 0.7187, 0.2425, 0.4394], ["Ga", 0.4969, 0.5037, 0.4381], ["Ga", 0.7861, 0.7789, 0.437], ["As", 0.1303, 0.3876, 0.4038], ["As", 0.3786, 0.126, 0.3974], ["As", 0.1153, 0.8768, 0.3905], ["As", 0.3779, 0.6296, 0.3935], ["As", 0.6204, 0.3799, 0.3932], ["As", 0.875, 0.1351, 0.4], ["As", 0.6336, 0.877, 0.3953], ["As", 0.8894, 0.6236, 0.4004], ["Ga", 0.0034, 0.2567, 0.3555], ["Ga", 0.25, 0.0012, 0.3522], ["Ga", 0.9965, 0.747, 0.3502], ["Ga", 0.2501, 0.5009, 0.3528], ["Ga", 0.4988, 0.2509, 0.351], ["Ga", 0.7565, 0.0073, 0.3525], ["Ga", 0.5042, 0.753, 0.3514], ["Ga", 0.7552, 0.5022, 0.3533], ["As", 0.125, 0.125, 0.308], ["As", 0.375, 0.375, 0.308], ["As", 0.125, 0.625, 0.308], ["As", 0.375, 0.875, 0.308], ["As", 0.625, 0.125, 0.308], ["As", 0.875, 0.375, 0.308], ["As", 0.625, 0.625, 0.308], ["As", 0.875, 0.875, 0.308], ["Ga", 0.0, 0.0, 0.264], ["Ga", 0.25, 0.25, 0.264], ["Ga", 0.0, 0.5, 0.264], ["Ga", 0.25, 0.75, 0.264], ["Ga", 0.5, 0.0, 0.264], ["Ga", 0.75, 0.25, 0.264], ["Ga", 0.5, 0.5, 0.264], ["Ga", 0.75, 0.75, 0.264], ["As", 0.125, 0.375, 0.22], ["As", 0.375, 0.125, 0.22], ["As", 0.125, 0.875, 0.22], ["As", 0.375, 0.625, 0.22], ["As", 0.625, 0.375, 0.22], ["As", 0.875, 0.125, 0.22], ["As", 0.625, 0.875, 0.22], ["As", 0.875, 0.625, 0.22], ["Ga", 0.0, 0.25, 0.176], ["Ga", 0.25, 0.0, 0.176], ["Ga", 0.0, 0.75, 0.176], ["Ga", 0.25, 0.5, 0.176], ["Ga", 0.5, 0.25, 0.176], ["Ga", 0.75, 0.0, 0.176], ["Ga", 0.5, 0.75, 0.176], ["Ga", 0.75, 0.5, 0.176], ["As", 0.125, 0.125, 0.132], ["As", 0.375, 0.375, 0.132], ["As", 0.125, 0.625, 0.132], ["As", 0.375, 0.875, 0.132], ["As", 0.625, 0.125, 0.132], ["As", 0.875, 0.375, 0.132], ["As", 0.625, 0.625, 0.132], ["As", 0.875, 0.875, 0.132], ["Ga", 0.9999, 0.0033, 0.0846], ["Ga", 0.2494, 0.2488, 0.0869], ["Ga", 0.9911, 0.5094, 0.0883], ["Ga", 0.2447, 0.7563, 0.0856], ["Ga", 0.4912, 0.0081, 0.0901], ["Ga", 0.7485, 0.2541, 0.0878], ["Ga", 0.4949, 0.505, 0.0886], ["Ga", 0.7516, 0.7509, 0.0874], ["As", 0.1109, 0.3781, 0.0463], ["As", 0.3695, 0.1208, 0.043], ["As", 0.1258, 0.8837, 0.037], ["As", 0.3677, 0.623, 0.0416], ["As", 0.6221, 0.3852, 0.0465], ["As", 0.8708, 0.1334, 0.0405], ["As", 0.619, 0.8826, 0.0486], ["As", 0.8773, 0.6359, 0.0403], ["Ga", 0.9558, 0.2975, 0.9997], ["Ga", 0.2527, 0.0004, 0.9871], ["Ga", 0.0286, 0.7338, 0.9927], ["Ga", 0.2136, 0.5116, 0.0013], ["Ga", 0.5149, 0.2387, 0.0067], ["Ga", 0.721, 0.0203, 0.0033], ["Ga", 0.4679, 0.7887, 0.0087], ["Ga", 0.7335, 0.5173, 0.001], ["O", 0.3265, 0.9509, 0.7776], ["O", 0.1772, 0.8886, 0.6989], ["Ti", 0.6444, 0.6533, 0.5196], ["O", 0.7934, 0.7378, 0.8962], ["O", 0.0144, 0.3144, 0.9459], ["Ti", 0.0867, 0.0006, 0.8992], ["Ti", 0.6975, 0.353, 0.8585], ["Ga", 0.1313, 0.6918, 0.8242], ["O", 0.3073, 0.2632, 0.9014], ["O", 0.6601, 0.3197, 0.7229], ["O", 0.1088, 0.3827, 0.8455], ["Ti", 0.3786, 0.3216, 0.8579], ["Ti", 0.9582, 0.473, 0.6425], ["Ga", 0.2254, 0.6433, 0.5246], ["Ti", 0.8956, 0.1836, 0.5493], ["O", 0.5498, 0.5962, 0.4801], ["O", 0.7323, 0.2149, 0.9016], ["Ti", 0.0213, 0.2507, 0.8516], ["O", 0.538, 0.3139, 0.8706], ["O", 0.3777, 0.2958, 0.5794], ["Ti", 0.41, 0.6494, 0.6932], ["O", 0.5006, 0.0961, 0.5631], ["Ti", 0.9595, 0.6929, 0.8908], ["O", 0.9581, 0.0219, 0.9326], ["O", 0.2084, 0.2889, 0.6591], ["O", 0.0165, 0.2544, 0.793], ["Ti", 0.7008, 0.3021, 0.6594], ["Ga", 0.7884, 0.1135, 0.859], ["O", 0.8607, 0.3538, 0.5546], ["O", 0.4884, 0.2947, 0.9548], ["Ga", 0.9065, 0.5105, 0.5477], ["O", 0.1282, 0.6566, 0.8838], ["O", 0.3072, 0.5406, 0.6743], ["O", 0.3463, 0.3807, 0.8036], ["O", 0.7328, 0.0666, 0.7507], ["O", 0.7173, 0.2131, 0.8197], ["Ti", 0.0726, 0.4257, 0.7891], ["Ti", 0.2344, 0.8462, 0.7492], ["Ti", 0.0699, 0.1837, 0.7455], ["O", 0.3073, 0.8839, 0.4569], ["O", 0.9354, 0.4896, 0.779], ["Ti", 0.648, 0.6844, 0.914], ["O", 0.736, 0.3531, 0.48], ["Ti", 0.5809, 0.1955, 0.924], ["O", 0.5293, 0.3318, 0.6581], ["O", 0.4974, 0.1942, 0.7644], ["Ti", 0.8424, 0.893, 0.5201], ["O", 0.1079, 0.1704, 0.8933], ["Ti", 0.3171, 0.0089, 0.8294], ["O", 0.8885, 0.6899, 0.7276], ["Ti", 0.8777, 0.4087, 0.9205], ["O", 0.2852, 0.0237, 0.5388], ["Ti", 0.3769, 0.3725, 0.5227], ["O", 0.8203, 0.4061, 0.6614], ["Ti", 0.0186, 0.7475, 0.5946], ["O", 0.9625, 0.6733, 0.8307], ["O", 0.0299, 0.2295, 0.5225], ["O", 0.7667, 0.9096, 0.966], ["O", 0.8999, 0.9453, 0.6854], ["O", 0.3409, 0.7569, 0.5277], ["O", 0.1758, 0.5568, 0.791], ["O", 0.1087, 0.8173, 0.7872], ["Ti", 0.1586, 0.1378, 0.5169], ["O", 0.2714, 0.2464, 0.498], ["O", 0.2455, 0.15, 0.7338], ["O", 0.9123, 0.796, 0.556], ["O", 0.1814, 0.1666, 0.5802], ["O", 0.5337, 0.5603, 0.7081], ["O", 0.5366, 0.394, 0.5384], ["O", 0.6516, 0.6162, 0.9655], ["Ti", 0.1805, 0.2687, 0.9366], ["Ti", 0.8263, 0.7782, 0.6881], ["O", 0.9382, 0.1472, 0.6015], ["Ti", 0.7053, 0.3585, 0.5339], ["O", 0.5047, 0.9599, 0.4925], ["O", 0.8938, 0.8878, 0.4612], ["O", 0.0538, 0.038, 0.7675], ["Ti", 0.8529, 0.9035, 0.9211], ["O", 0.9124, 0.0337, 0.5252], ["Ga", 0.5765, 0.9355, 0.8718], ["O", 0.9686, 0.7797, 0.9422], ["O", 0.9761, 0.7639, 0.6535], ["O", 0.1646, 0.9927, 0.8435], ["O", 0.359, 0.0887, 0.6378], ["O", 0.3382, 0.1715, 0.8251], ["O", 0.7399, 0.1488, 0.6641], ["Ti", 0.212, 0.4198, 0.6921], ["O", 0.1416, 0.6314, 0.9727], ["O", 0.0022, 0.5303, 0.5051], ["O", 0.9444, 0.5476, 0.9148], ["O", 0.3898, 0.8949, 0.9752], ["O", 0.7246, 0.1869, 0.5368], ["O", 0.1424, 0.3522, 0.7419], ["O", 0.6241, 0.1305, 0.9797], ["Ti", 0.0781, 0.2078, 0.6202], ["O", 0.7282, 0.7085, 0.6494], ["O", 0.581, 0.62, 0.8677], ["O", 0.9374, 0.1906, 0.7138], ["O", 0.2016, 0.1576, 0.9736], ["Ga", 0.2566, 0.1362, 0.6772], ["O", 0.2127, 0.9431, 0.9304], ["O", 0.8653, 0.898, 0.795], ["O", 0.9358, 0.5808, 0.5989], ["O", 0.0728, 0.4975, 0.6804], ["O", 0.0301, 0.3604, 0.6142], ["Ti", 0.3528, 0.1283, 0.5843], ["O", 0.8876, 0.3277, 0.8673], ["Ti", 0.8262, 0.0788, 0.7043], ["O", 0.1344, 0.6762, 0.5686], ["O", 0.7259, 0.7031, 0.7929], ["O", 0.7424, 0.5354, 0.5377], ["Ti", 0.0067, 0.9483, 0.8123], ["O", 0.3317, 0.4922, 0.8711], ["O", 0.5318, 0.5335, 0.6125], ["Ti", 0.2439, 0.579, 0.9139], ["Ti", 0.3342, 0.5607, 0.816], ["Ga", 0.3668, 0.8495, 0.919], ["Ga", 0.6585, 0.2066, 0.766], ["O", 0.4763, 0.5818, 0.7904], ["Ti", 0.5166, 0.3806, 0.6025], ["Ti", 0.6136, 0.0668, 0.5249], ["O", 0.2965, 0.4981, 0.5308], ["O", 0.6675, 0.3268, 0.6005], ["Ti", 0.3567, 0.9006, 0.5085], ["O", 0.1022, 0.088, 0.6628], ["O", 0.4051, 0.3855, 0.4625], ["Ti", 0.3546, 0.2484, 0.7669], ["O", 0.1153, 0.0569, 0.4722], ["O", 0.4702, 0.7437, 0.6519], ["O", 0.7014, 0.9476, 0.5411], ["O", 0.9445, 0.0889, 0.8439], ["O", 0.8318, 0.3984, 0.9785], ["O", 0.9959, 0.875, 0.872], ["O", 0.3671, 0.3597, 0.7232], ["Ti", 0.7138, 0.8793, 0.7773], ["O", 0.2964, 0.7064, 0.8301], ["O", 0.329, 0.727, 0.7352], ["O", 0.7301, 0.4534, 0.902], ["O", 0.708, 0.8484, 0.722], ["O", 0.0955, 0.8926, 0.6083], ["O", 0.5935, 0.7267, 0.5666], ["O", 0.5569, 0.8188, 0.9142], ["O", 0.3455, 0.6892, 0.9264], ["O", 0.3961, 0.9155, 0.8675], ["O", 0.7402, 0.7571, 0.4919], ["Ti", 0.6168, 0.5957, 0.8144], ["Ga", 0.8794, 0.6418, 0.7814], ["Ti", 0.0591, 0.9138, 0.6611], ["O", 0.6865, 0.452, 0.814], ["Ti", 0.5897, 0.6833, 0.6214], ["O", 0.7451, 0.9705, 0.8807], ["O", 0.237, 0.4377, 0.9495], ["O", 0.6015, 0.9172, 0.8146], ["Ga", 0.5194, 0.4018, 0.711], ["O", 0.5257, 0.0738, 0.8976], ["O", 0.1688, 0.6525, 0.4685], ["O", 0.6265, 0.1252, 0.4644]]}, "structure_after_r2scan": {"lattice_angstrom": [[11.336, 0.0, 0.0], [0.0, 11.336, 0.0], [0.0, 0.0, 32.207]], "sites_fractional": [["Ga", 0.0005, 0.9896, 0.4381], ["Ga", 0.2892, 0.2746, 0.4401], ["Ga", 0.0453, 0.5375, 0.4526], ["Ga", 0.2419, 0.7487, 0.4317], ["Ga", 0.5263, 0.0097, 0.4374], ["Ga", 0.7207, 0.2348, 0.4391], ["Ga", 0.4986, 0.4958, 0.4385], ["Ga", 0.7867, 0.7728, 0.4367], ["As", 0.1323, 0.3832, 0.4036], ["As", 0.379, 0.1209, 0.3975], ["As", 0.1158, 0.8713, 0.3903], ["As", 0.3799, 0.6257, 0.3945], ["As", 0.6223, 0.3746, 0.3935], ["As", 0.8765, 0.1306, 0.3998], ["As", 0.6354, 0.8723, 0.395], ["As", 0.8903, 0.6177, 0.4007], ["Ga", 0.0035, 0.2553, 0.3553], ["Ga", 0.2492, 0.9993, 0.3522], ["Ga", 0.994, 0.7435, 0.3502], ["Ga", 0.2505, 0.4998, 0.3529], ["Ga", 0.4976, 0.2487, 0.3511], ["Ga", 0.7559, 0.0052, 0.3524], ["Ga", 0.5031, 0.7512, 0.3515], ["Ga", 0.7542, 0.5005, 0.3533], ["As", 0.125, 0.125, 0.308], ["As", 0.375, 0.375, 0.308], ["As", 0.125, 0.625, 0.308], ["As", 0.375, 0.875, 0.308], ["As", 0.625, 0.125, 0.308], ["As", 0.875, 0.375, 0.308], ["As", 0.625, 0.625, 0.308], ["As", 0.875, 0.875, 0.308], ["Ga", 0.0, 0.0, 0.264], ["Ga", 0.25, 0.25, 0.264], ["Ga", 0.0, 0.5, 0.264], ["Ga", 0.25, 0.75, 0.264], ["Ga", 0.5, 0.0, 0.264], ["Ga", 0.75, 0.25, 0.264], ["Ga", 0.5, 0.5, 0.264], ["Ga", 0.75, 0.75, 0.264], ["As", 0.125, 0.375, 0.22], ["As", 0.375, 0.125, 0.22], ["As", 0.125, 0.875, 0.22], ["As", 0.375, 0.625, 0.22], ["As", 0.625, 0.375, 0.22], ["As", 0.875, 0.125, 0.22], ["As", 0.625, 0.875, 0.22], ["As", 0.875, 0.625, 0.22], ["Ga", 0.0, 0.25, 0.176], ["Ga", 0.25, 0.0, 0.176], ["Ga", 0.0, 0.75, 0.176], ["Ga", 0.25, 0.5, 0.176], ["Ga", 0.5, 0.25, 0.176], ["Ga", 0.75, 0.0, 0.176], ["Ga", 0.5, 0.75, 0.176], ["Ga", 0.75, 0.5, 0.176], ["As", 0.125, 0.125, 0.132], ["As", 0.375, 0.375, 0.132], ["As", 0.125, 0.625, 0.132], ["As", 0.375, 0.875, 0.132], ["As", 0.625, 0.125, 0.132], ["As", 0.875, 0.375, 0.132], ["As", 0.625, 0.625, 0.132], ["As", 0.875, 0.875, 0.132], ["Ga", 0.0023, 0.9992, 0.085], ["Ga", 0.2518, 0.2449, 0.0871], ["Ga", 0.9939, 0.5055, 0.0883], ["Ga", 0.2469, 0.7524, 0.0856], ["Ga", 0.4932, 0.0052, 0.0901], ["Ga", 0.7503, 0.251, 0.088], ["Ga", 0.4971, 0.5021, 0.0886], ["Ga", 0.7544, 0.747, 0.0878], ["As", 0.1116, 0.37, 0.0465], ["As", 0.3695, 0.1147, 0.0426], ["As", 0.1252, 0.875, 0.0372], ["As", 0.3681, 0.6158, 0.0412], ["As", 0.6212, 0.3776, 0.0465], ["As", 0.8712, 0.126, 0.0411], ["As", 0.6193, 0.8755, 0.0495], ["As", 0.8776, 0.6294, 0.0404], ["Ga", 0.9576, 0.2878, 0.0006], ["Ga", 0.2536, 0.9878, 0.9878], ["Ga", 0.0294, 0.722, 0.9932], ["Ga", 0.215, 0.5013, 0.0014], ["Ga", 0.5154, 0.2311, 0.0063], ["Ga", 0.722, 0.0104, 0.0043], ["Ga", 0.4702, 0.7799, 0.0092], ["Ga", 0.736, 0.5064, 0.002], ["O", 0.3239, 0.9265, 0.7776], ["O", 0.1779, 0.8631, 0.6999], ["Ti", 0.6516, 0.6402, 0.52], ["O", 0.7916, 0.7221, 0.8968], ["O", 0.0125, 0.2974, 0.9458], ["Ti", 0.0859, 0.9812, 0.8994], ["Ti", 0.6951, 0.3299, 0.8593], ["Ga", 0.1283, 0.6692, 0.8248], ["O", 0.3035, 0.2453, 0.9016], ["O", 0.6604, 0.302, 0.7228], ["O", 0.1098, 0.359, 0.846], ["Ti", 0.3762, 0.3002, 0.8579], ["Ti", 0.9621, 0.4531, 0.6435], ["Ga", 0.2298, 0.6311, 0.5244], ["Ti", 0.9007, 0.1679, 0.5504], ["O", 0.5547, 0.5833, 0.4815], ["O", 0.7284, 0.1918, 0.9009], ["Ti", 0.0188, 0.2286, 0.852], ["O", 0.5351, 0.2932, 0.8703], ["O", 0.3803, 0.28, 0.5789], ["Ti", 0.4085, 0.6285, 0.6918], ["O", 0.5046, 0.0822, 0.5618], ["Ti", 0.9584, 0.6772, 0.8912], ["O", 0.9556, 0.0046, 0.9317], ["O", 0.2108, 0.2658, 0.6605], ["O", 0.0175, 0.231, 0.7931], ["Ti", 0.7035, 0.2836, 0.6591], ["Ga", 0.7857, 0.0912, 0.8582], ["O", 0.8641, 0.3378, 0.5566], ["O", 0.4875, 0.2816, 0.9538], ["Ga", 0.9126, 0.4929, 0.548], ["O", 0.1263, 0.6369, 0.8841], ["O", 0.3089, 0.5173, 0.6724], ["O", 0.3453, 0.3607, 0.8037], ["O", 0.7371, 0.0518, 0.7495], ["O", 0.7155, 0.1926, 0.8197], ["Ti", 0.0737, 0.4016, 0.7898], ["Ti", 0.2341, 0.8189, 0.7501], ["Ti", 0.0731, 0.162, 0.7453], ["O", 0.3081, 0.877, 0.4572], ["O", 0.9358, 0.4653, 0.7797], ["Ti", 0.6464, 0.6701, 0.9151], ["O", 0.7439, 0.3422, 0.4803], ["Ti", 0.5787, 0.1763, 0.925], ["O", 0.5314, 0.3141, 0.6578], ["O", 0.4988, 0.175, 0.7648], ["Ti", 0.8493, 0.8791, 0.5205], ["O", 0.106, 0.1503, 0.8935], ["Ti", 0.3149, 0.9881, 0.8289], ["O", 0.8871, 0.668, 0.7283], ["Ti", 0.8757, 0.3916, 0.9211], ["O", 0.2883, 0.0125, 0.5375], ["Ti", 0.38, 0.3595, 0.5221], ["O", 0.8233, 0.3869, 0.6619], ["Ti", 0.0205, 0.727, 0.5948], ["O", 0.9594, 0.6519, 0.8311], ["O", 0.0327, 0.2185, 0.5239], ["O", 0.765, 0.8973, 0.9671], ["O", 0.9002, 0.9243, 0.685], ["O", 0.3444, 0.7452, 0.5274], ["O", 0.1739, 0.5345, 0.7925], ["O", 0.1069, 0.7945, 0.7876], ["Ti", 0.1611, 0.1255, 0.5169], ["O", 0.2727, 0.2361, 0.4978], ["O", 0.2491, 0.1274, 0.734], ["O", 0.9147, 0.7749, 0.5559], ["O", 0.1844, 0.1498, 0.5809], ["O", 0.5324, 0.5419, 0.7076], ["O", 0.5411, 0.3744, 0.5378], ["O", 0.6529, 0.6031, 0.9661], ["Ti", 0.1772, 0.2536, 0.9369], ["Ti", 0.8263, 0.7581, 0.6889], ["O", 0.9403, 0.1296, 0.603], ["Ti", 0.7102, 0.344, 0.5338], ["O", 0.51, 0.9477, 0.4911], ["O", 0.8933, 0.8823, 0.461], ["O", 0.0533, 0.016, 0.7671], ["Ti", 0.8496, 0.8859, 0.9222], ["O", 0.9249, 0.016, 0.5277], ["Ga", 0.5737, 0.9182, 0.8719], ["O", 0.9664, 0.7644, 0.9426], ["O", 0.9775, 0.7421, 0.6541], ["O", 0.1627, 0.9743, 0.8433], ["O", 0.3628, 0.0707, 0.637], ["O", 0.3367, 0.1508, 0.8246], ["O", 0.7425, 0.1307, 0.664], ["Ti", 0.2146, 0.3982, 0.6926], ["O", 0.1408, 0.6192, 0.9731], ["O", 0.0088, 0.5099, 0.5053], ["O", 0.9396, 0.5315, 0.9146], ["O", 0.3902, 0.8838, 0.9756], ["O", 0.7319, 0.1717, 0.5357], ["O", 0.1469, 0.3292, 0.743], ["O", 0.6241, 0.1197, 0.9805], ["Ti", 0.0812, 0.1861, 0.6215], ["O", 0.7285, 0.6896, 0.6499], ["O", 0.5821, 0.5995, 0.8692], ["O", 0.9438, 0.1722, 0.7126], ["O", 0.199, 0.1428, 0.9735], ["Ga", 0.2612, 0.1124, 0.6775], ["O", 0.2118, 0.9266, 0.9309], ["O", 0.8636, 0.8784, 0.7952], ["O", 0.9414, 0.5606, 0.5996], ["O", 0.0743, 0.4755, 0.6825], ["O", 0.0347, 0.3404, 0.6159], ["Ti", 0.3563, 0.1131, 0.5837], ["O", 0.8868, 0.3078, 0.8683], ["Ti", 0.8302, 0.0609, 0.7038], ["O", 0.1383, 0.6589, 0.5689], ["O", 0.7268, 0.6811, 0.7934], ["O", 0.7482, 0.5203, 0.5384], ["Ti", 0.0062, 0.9277, 0.8122], ["O", 0.3295, 0.4735, 0.8712], ["O", 0.5379, 0.5152, 0.6116], ["Ti", 0.2445, 0.5618, 0.9139], ["Ti", 0.3343, 0.5412, 0.8166], ["Ga", 0.3653, 0.8343, 0.9199], ["Ga", 0.6603, 0.1882, 0.7654], ["O", 0.4779, 0.56, 0.7915], ["Ti", 0.5206, 0.3617, 0.602], ["Ti", 0.6179, 0.054, 0.5236], ["O", 0.3033, 0.4869, 0.5312], ["O", 0.6702, 0.3054, 0.6006], ["Ti", 0.3622, 0.8893, 0.508], ["O", 0.1074, 0.0639, 0.6631], ["O", 0.4067, 0.3762, 0.4623], ["Ti", 0.3555, 0.2286, 0.767], ["O", 0.1157, 0.0507, 0.4714], ["O", 0.4687, 0.7242, 0.6509], ["O", 0.7076, 0.9349, 0.5395], ["O", 0.9424, 0.0677, 0.8436], ["O", 0.8348, 0.3876, 0.9796], ["O", 0.9972, 0.8543, 0.8717], ["O", 0.3684, 0.3403, 0.7233], ["Ti", 0.7136, 0.8521, 0.7782], ["O", 0.2947, 0.687, 0.8296], ["O", 0.3287, 0.6992, 0.7358], ["O", 0.7256, 0.427, 0.9039], ["O", 0.7089, 0.8294, 0.7225], ["O", 0.0964, 0.8717, 0.609], ["O", 0.5984, 0.7135, 0.5671], ["O", 0.5543, 0.803, 0.9148], ["O", 0.3445, 0.6736, 0.9267], ["O", 0.3929, 0.8956, 0.8672], ["O", 0.7462, 0.7426, 0.4916], ["Ti", 0.6172, 0.575, 0.8161], ["Ga", 0.8793, 0.6166, 0.7817], ["Ti", 0.0596, 0.8899, 0.6619], ["O", 0.6878, 0.4326, 0.8154], ["Ti", 0.5908, 0.6663, 0.621], ["O", 0.7421, 0.9502, 0.8808], ["O", 0.2346, 0.4234, 0.9497], ["O", 0.6006, 0.8973, 0.8147], ["Ga", 0.52, 0.383, 0.7107], ["O", 0.5206, 0.0542, 0.8988], ["O", 0.1692, 0.6446, 0.469], ["O", 0.6267, 0.1186, 0.4642]]}, "definitions": "The barrier for holes is the channel's valence edge less the insulator's, and that for electrons is the insulator's conduction edge less the channel's. By our own rule, the glass's valence edge passes over one filled level for every 20 anions, which in oxides usually puts it 0.2 to 0.7 eV under the highest, and with nitrogen can put it further. Its conduction edge passes over up to as many empty levels that are spread over fewer than ten atoms.", "run_times": ["r²SCAN and HSE06 on the channel's crystal in our DFT code (8 atoms): 46 s on 16 vCPUs (Intel Xeon).", "melt, quench and vibrations of the glass with PET-MAD, 6 runs (116 atoms): 2,723 to 2,980 s each on 4 vCPUs (AMD EPYC).", "r²SCAN relaxation of the glass in our DFT code, 6 runs (116 atoms): 163 to 1,344 s each on 16 vCPUs (AMD EPYC).", "levels of the glass in our DFT code, once with HSE06 and twice with dielectric-dependent PBE0, 6 runs (116 atoms): 419 to 991 s each on 16 vCPUs (AMD EPYC, Intel Xeon).", "melt and quench of the insulator on the channel with PET-MAD, 10 runs (245 atoms): 866 to 1,186 s each on 16 vCPUs (Intel Xeon).", "r²SCAN relaxation of the stack in our DFT code, 10 runs (245 atoms): 267 to 731 s each on 16 vCPUs (Intel Xeon)."]}